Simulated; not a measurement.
{"formula": "RbCuPaTe3", "space_group": "Cmcm", "property": "magnetic ordering temperature, exchange couplings and magnons", "method": {"name": "r²SCAN linear response, with a classical Monte Carlo", "program": "The DFT code and UppASD 6.0.2", "known_error": "Our tests had too few crystals with such spins to give its error."}, "notes": ["The spins are turned slightly, with all the electrons free to relax, and the energy is mapped on E = −Σ J e·e over pairs of unit vectors, so a positive J favours parallel spins.", "The response is on a k-mesh of 40 points, with 252 empty bands and a smearing of 0.05 eV.", "The Curie–Weiss temperature is much rougher than an ordering temperature, and can have the wrong sign where couplings compete.", "With the same couplings, quantum spins S would have mean-field and Curie–Weiss temperatures (S + 1)/S times as large as these classical ones.", "The remaining notes are on the crystal's structure and ground state.", "Few compounds of Pa have been made, so a missing competing phase is likelier than usual.", "A partly filled 5f shell has several states in r²SCAN, and a calculation can end in one that is up to 0.1 eV per atom above the lowest, with another gap and another ranking of the magnetic orders.", "With moments on an open 5f shell, the gap in r²SCAN+rVV10 was typically one to two thirds of HSE06's in our tests, both without spin–orbit coupling, which may narrow them.", "With spin–orbit coupling a gap in r²SCAN+rVV10 is usually too narrow, so it needn't be nearer the real one than the gap without.", "r²SCAN+rVV10 can choose the wrong magnetic order, or give one to a crystal that really has none."], "caution": "Some of these results are doubtful; see the notes after them.", "values": {"neel_temperature_K": null}, "structure": {"cell": {"a": 4.387, "b": 15.866, "c": 11.489}, "sites": [["Rb", "4c", 0, 0.2548, 0.25], ["Cu", "4c", 0, 0.5327, 0.25], ["Pa", "4a", 0, 0, 0], ["Te", "4c", 0, 0.9357, 0.25], ["Te", "8f", 0, 0.371, 0.5639]], "relaxed_in": "r²SCAN+rVV10", "starting_structure": "a calculated one from the Open Quantum Materials Database"}, "ground_state": {"method": "r²SCAN+rVV10", "program": "dft", "energy_above_hull_meV_per_atom": 0, "magnetic_order": "antiferromagnetic"}, "notes_on_the_results": {"notes": ["Because of the f moments of Pa, none of the figures below is given as a value.", "In this calculation it is an insulator. Its spins are Pa 1.03 μB, with what they induce around them. Spin–orbit coupling is left out, and the functional describes the f moments of Pa badly, so what follows may be far from the truth.", "The chief couplings in meV, each with the first atom's number of such neighbours and how their spins lie: Pa–Pa −1.72 (2 at 4.39 Å, opposed), −1.58 (2 at 5.74 Å, opposed), +0.07 (4 at 7.23 Å, parallel), −0.34 (2 at 8.77 Å, parallel), −0.03 (4 at 10.31 Å, half opposed). They are chosen by strength, number and nearness, and the strongest left out is Pa–Pa −0.11 (2 at 11.49 Å, parallel).", "All of one atom's couplings add up to: Pa +6.25 meV. In such a sum each counts as positive where it favours this order. The model fades them out between 7 and 14 Å, and each sum is of the faded ones, though the chief couplings are given whole. In the model, parallel spins lie 6.6 meV per spin above this order, with the structure held.", "This order isn't quite stable in the model, but cooling it in UppASD finds nothing that is lower by a thousandth of its energy.", "In a classical Monte Carlo (UppASD) it orders at 6.1 K, against 24 K in mean field. In two directions or three the order has next to no stiffness against a slow twist, since its couplings are weak there, or cancel. The Monte Carlo's figure then rests on what little holds the order together, and on the shape of the sample that was simulated, so it isn't given as a value. Whether and where the real crystal orders would also depend on quantum fluctuations and on the anisotropy, which is left out. The Curie–Weiss temperature is −27 K for these classical spins.", "Magnons, by UppASD's linear spin-wave theory without anisotropy: their band is 14 meV wide, and long waves travel at 7.8 km/s in the fastest direction. The long waves' speed in the slowest direction couldn't be settled.", "In our tests this response put near neighbours' couplings up to about 4 meV too far in favour of the order that it started from. With couplings as weak as these, that can decide whether the order is stable, and raise its temperature and its magnons' energies and speeds.", "The remaining notes are on the crystal's structure and ground state.", "The ground state's moments on protactinium are the spins alone, without the orbital moments that spin–orbit coupling brings. The real moments on protactinium, and their order, may be quite different, or they may vanish.", "The ground state's band edges weren't searched for again with spin–orbit coupling, so its gap with that may be too wide."]}, "run_times": {"this_property": ["r²SCAN single point (24 atoms, 20 k-points, spin-polarised, light settings): 15 s on 16 vCPUs (AMD EPYC).", "r²SCAN single point with exchange couplings (24 atoms, 40 k-points, spin-polarised): 30 min on 32 vCPUs (Intel Xeon).", "UppASD, classical Heisenberg Monte Carlo temperature scan with the model's ground state and spin waves (4 spins and 100 couplings per cell, supercells of some thousands of spins): 41 s on 16 vCPUs (AMD EPYC).", "Together these used 16 vCPU-hours."]}}